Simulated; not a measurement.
{"film": "amorphous InGaZnO₄ of low density (5.24 g/cm³)", "defect": "one added H", "series": "Added H atoms in amorphous InGaZnO₄ of low density (5.24 g/cm³), from site to site", "method": "Plane-wave PAW DFT in our DFT code, at the one k-point (¼, ¼, ¼) and at the film's own fixed lattice. r²SCAN found the structures, with the middle of a smooth cutoff at 330 eV in the searches and then at 540 eV. HSE06, DD-PBE0 and HISS are single points at those structures, at 510 eV. DD-PBE0 has 1/ε∞ = 0.307 of exact exchange, by the film's calculated ε∞, and HISS is a double range-separated hybrid. An even number of electrons was relaxed without spin, and then tested for a lower magnetic state in r²SCAN, but in the hybrids only at saddles with a narrow gap. \"HSE06, relaxed\" is no single point, but has each structure converged again in HSE06. At each charge DFT relaxed starting structures about the site, and for a full shell that stayed there a learned potential proposed more. The lowest form at the site was taken, which needn't be the lowest in the cell. Where hops were searched, it then settled, step by step, into any lower minimum that it reaches with its electrons kept, either over less than 0.2 eV or, if that minimum is no hop away, by a way no higher than its lowest hop. Values are for the settled form unless they say otherwise. H was searched throughout one sphere, of radius 3.5 Å about an O, so its forms lie at different places. At +1 it's a hydroxyl. At −1 it was searched as H⁻ on metal, and separately as a hydroxyl beside two electrons that metals trap within 4.2 Å of the H, and a level takes the lower of those in each method unless it says otherwise. That second search mostly began by drawing two metals together as the O between them made way. It had no learned potential, hops or settling, so how fast its form arises is unknown, and charge 0 wasn't started from it. A hop moves an O or H by over 1.5 Å to another site, or changes what an H is bonded to. It keeps any trapped electrons at every minimum and saddle on its way, and in r²SCAN has a barrier back of at least 0.15 eV. Its barrier is r²SCAN's highest saddle over the start, with no zero-point energy or correction for images. Where it has several, those within 0.1 eV of that one were tested too, and some lower ones, as where its prefactor is large. Its rate adds the waiting time over any of them that lengthens the wait by a quarter or more in some method. An untested one may still be the slowest. A rate is along that one way, and counts no time in any minimum but the start. A hop's end may fall further. A single hop may be undone, so these aren't the activation energies of diffusion. Climbing-image nudged elastic bands (NEBs) ran towards the likeliest neighbouring minima. A saddle was sought at each hump, and any that converged was relaxed down both sides, until saddles, or NEBs with no hump, joined the two ends, or a few rounds had run. The lowest hops found are given, with each sort of end in turn. Rates are from harmonic transition-state theory with quantum modes and no thermal expansion, times Skodje and Truhlar's tunnelling factor for a parabolic barrier. A prefactor is one saddle's rate divided by exp(−barrier/kT), so it includes the zero-point energy, which the barrier leaves out. Every method's rate has r²SCAN's prefactor, in which any other mode within 15 cm⁻¹ of zero counts as 15. The modes are the whole cell's, at the lower cutoff. Structures and charges are r²SCAN's. In, Ga and Zn count as bonded to O within 2.65, 2.35 and 2.5 Å, and to H within 2.45, 2.2 and 2.25. A bond to O is broken or made if it passes that by 0.15 Å on both sides. Coordinates are in Å from the O, the vacant site, the H or the middle of two H.", "film's_making": "The film is modelled by 8 cubic, periodic and stoichiometric cells of 168 atoms, with no surface and no hydrogen of their own. A learned potential cooled each from a melt, at 10 K/ps from 1,900 to 700 K, in a swollen box that it then released, which left it less dense, with wider voids. r²SCAN relaxed the cells to zero pressure, though a cube keeps a shear stress of about 1 GPa, and aged them: it put a vacancy (neutral, and +2) or a proton at each O, or a hydride beside each metal atom, relaxed, undid that and relaxed again, and kept any form that was over 0.04 eV lower with no O–O or metal–metal bond. A wider search can still find lower ones. A sputtered or ALD film isn't made so, and its structure may differ.", "known_errors": "At 34 sites r²SCAN's search was repeated with twice the effort and another seed. Of their 50 lowest barriers, 37 stayed within 0.05 eV. The rest moved by a median of 24%, and three several-fold, mostly as the defect began in another form. At the full cutoff and with opposite finite differences, 12 hops' r²SCAN prefactors moved by 0.08 of a decade (root mean square; 20%), but the harmonic approximation itself wasn't tested. Converged again in cells eight times as large, in r²SCAN at the lower cutoff, 61 barriers moved by 0.10 eV (root mean square; 12% of their mean), and most where the defect rearranges the film widely. Nine more had saddles whose filled level lay over r²SCAN's conduction edge or within 0.3 eV of it, and at least four of those ionised. Even with their electrons kept at the defect, the nine fell by 25% on average (17% in HSE06 at those structures), and two by over 75%. At the same structures, 31 r²SCAN barriers differed in VASP by 0.05 eV (root mean square; 6%). Against the RPA at the same structures, 36 barriers of defects with H were on average 12% lower in r²SCAN, and 7 to 8% in HSE06 and DD-PBE0, while HISS's scattered by 12%. For 24 of bare vacancies, the root mean square difference was 5% in HSE06 and DD-PBE0, 10% in r²SCAN and 14% in HISS. ", "lab_check": "We found no measurement of single hops in a film, or of H⁻'s, so only H⁺'s long-range diffusion was tested. For H⁺ in crystalline In₂O₃, HSE06's diffusivity at 450 °C was 6 times the measured one, within our bar of 30 times, but its activation energy was 44% (0.21 eV) too high, which misses our bar of 25%. In amorphous InGaZnO₄, HSE06's diffusivity (a geometric mean of eight cells) was off from four measured ones by a factor of 12 (from the logarithms' root mean square), within the bar of 30, being about 12 times too low at 100 °C and 19 times too high at 400. Its activation energy was 54% (0.44 eV) over the slope through those four, which misses the bar of 25%, and the other methods' were 46 to 68% over. The search was widened after the first comparison, in which HSE06 had a factor of 14 and 61%. The four are from one study, by way of a later paper's figure, of films rich in H whose ratio we took to be 1:1:1, and don't lie on one line: deuterium's slope up to 200 °C is 0.89 eV, and H's from 300 °C is 1.29. In crystalline ZnO, where we set no bar as measured slopes disagree, HSE06's diffusivity at 300 °C was about 85 times two measured ones, which traps may lower. Models of films' anneals and transistors' drift that were built on like calculations have missed their tests against measurements.", "cell": {"atoms": "In24 Ga24 Zn24 O96", "side_Å": 13.49, "film's_density_g/cm³": 5.24}, "site": "cell 6, site 159, an O that was chosen at random, apart from its cell's others", "charges": [{"charge": "+1", "start": {"hydrogen_is": "a hydroxyl", "hydrogen": [{"nearest_O_Å": 0.973, "next_O_Å": 2.17, "between_those_O_Å": 2.77, "nearest_O's_metals": "In at 2.17 Å (6 O), In at 2.17 Å (6 O)", "Bader_charge_e": 0.59}]}, "search": "17 relaxations at neighbouring places, 25 NEBs and 29 saddles", "hops": [{"hop": "the proton moves to another O", "saddles_on_the_way": 2, "H_moves_Å": [3.03], "film's_change": {"furthest_move": "In by 1.02 Å", "move_over_0.5_Å": "1 In and 3 O", "bonds_broken": "2 In–O and 2 Zn–O", "bonds_made": "1 In–O, 1 Ga–O and 1 Zn–O"}, "saddle": {"its_unstable_mode_moves_most": "H", "hydrogen": [{"nearest_O_Å": 1.145, "next_O_Å": 1.29, "between_those_O_Å": 2.42, "nearest_O's_metals": "Ga at 2.10 Å (5 O), In at 2.18 Å (5 O), In at 2.21 Å (5 O)", "Bader_charge_e": 0.61}], "atoms_within_3.5_Å_of_the_moving_H_xyz": "H 0.00 0.00 0.00; O -0.76 -0.35 0.78; O 0.83 0.63 -0.75; In -1.12 1.83 0.91; Zn 2.37 -0.83 -0.46; In 0.42 -1.65 2.07; Ga -2.58 -0.80 -0.15; In 0.59 0.27 -2.81; Zn 2.21 1.95 -0.09; O 0.91 2.43 1.42; O -2.76 1.21 -0.17; O 2.34 -1.84 1.15; O -1.97 -2.57 -0.27; O 2.26 -1.01 -2.30; O 1.64 -0.05 3.07; O -0.88 1.88 -2.80; O 3.40 0.53 0.62", "imaginary_wavenumber_cm⁻¹": 377}, "end": {"hydrogen_is": "a hydroxyl", "hydrogen": [{"nearest_O_Å": 0.998, "next_O_Å": 1.64, "between_those_O_Å": 2.64, "nearest_O's_metals": "Zn at 2.03 Å (5 O), In at 2.13 Å (5 O), Zn at 2.14 Å (4 O)", "Bader_charge_e": 0.62}]}, "end_over_the_start_eV": {"r²SCAN": 0.21, "HSE06": 0.22, "DD-PBE0": 0.24, "HISS": 0.26, "HSE06, relaxed": 0.24}, "barrier_eV": {"r²SCAN": 0.44, "HSE06": 0.47, "DD-PBE0": 0.52, "HISS": 0.59, "HSE06, relaxed": 0.5}, "barrier's_range_across_methods": {"eV": 0.15, "percent_of_their_mean": 30}, "zero-point_change_eV": -0.12, "other_saddles_that_slow_it": [{"over_r²SCAN's_highest_eV": {"r²SCAN": -0.03, "HSE06": -0.1, "DD-PBE0": -0.18, "HISS": -0.28}, "imaginary_wavenumber_cm⁻¹": 496, "zero-point_change_eV": 0.0, "prefactor_THz": {"100 °C": 3.4, "250 °C": 3.3, "400 °C": 3.4}}], "rates": {"100 °C": {"prefactor_THz": 220.0, "log10_of_the_rate_per_second": {"r²SCAN": 6.9, "HSE06": 7.4, "DD-PBE0": 7.2, "HISS": 6.3, "HSE06, relaxed": 7.1}, "range_in_decades": 1.1, "H's_rate_over_D's": 1.6}, "250 °C": {"prefactor_THz": 78.0, "log10_of_the_rate_per_second": {"r²SCAN": 8.5, "HSE06": 8.8, "DD-PBE0": 8.7, "HISS": 8.1, "HSE06, relaxed": 8.6}, "range_in_decades": 0.7, "H's_rate_over_D's": 1.5}, "400 °C": {"prefactor_THz": 44.0, "log10_of_the_rate_per_second": {"r²SCAN": 9.4, "HSE06": 9.6, "DD-PBE0": 9.5, "HISS": 9.2, "HSE06, relaxed": 9.4}, "range_in_decades": 0.5, "H's_rate_over_D's": 1.5}}, "notes": ["Its rates, and H's over D's (in r²SCAN), count the other saddle given too, while the barrier and the prefactor beside them are those of r²SCAN's highest alone. A height over it is from single points at both saddles, as the search left them, with spin tested only at a narrow gap. Relaxed HSE06 takes HSE06's."]}, {"hop": "the proton moves to another O", "saddles_on_the_way": 1, "H_moves_Å": [1.48], "film's_change": {"furthest_move": "O by 0.39 Å", "bonds_broken": "2 Zn–O", "bonds_made": "1 Ga–O and 1 Zn–O"}, "saddle": {"its_unstable_mode_moves_most": "H", "hydrogen": [{"nearest_O_Å": 1.174, "next_O_Å": 1.29, "between_those_O_Å": 2.43, "nearest_O's_metals": "Ga at 1.85 Å (4 O), In at 2.24 Å (6 O), In at 2.64 Å (6 O)", "Bader_charge_e": 0.62}], "atoms_within_3.5_Å_of_the_moving_H_xyz": "H 0.00 0.00 0.00; O 0.18 -0.43 1.08; O 0.14 0.16 -1.28; In 1.67 -1.21 -0.96; Ga -1.01 -1.78 1.49; O 2.68 0.53 0.13; O -2.06 -2.00 0.02; O -0.28 2.92 0.07; In 1.72 2.45 0.53; In 2.19 -0.44 2.07; In 0.29 1.98 -2.31; O 0.62 -3.05 -0.99; Zn -1.24 -2.83 -1.52", "imaginary_wavenumber_cm⁻¹": 849}, "end": {"hydrogen_is": "a hydroxyl", "hydrogen": [{"nearest_O_Å": 0.972, "next_O_Å": 2.42, "between_those_O_Å": 3.32, "nearest_O's_metals": "Ga at 1.91 Å (4 O), In at 2.37 Å (6 O), In at 2.44 Å (6 O)", "Bader_charge_e": 0.6}]}, "end_over_the_start_eV": {"r²SCAN": 0.18, "HSE06": 0.24, "DD-PBE0": 0.26, "HISS": 0.3, "HSE06, relaxed": 0.25}, "barrier_eV": {"r²SCAN": 0.51, "HSE06": 0.53, "DD-PBE0": 0.55, "HISS": 0.58, "HSE06, relaxed": 0.53}, "barrier's_range_across_methods": {"eV": 0.07, "percent_of_their_mean": 12}, "zero-point_change_eV": -0.12, "rates": {"100 °C": {"prefactor_THz": 520.0, "log10_of_the_rate_per_second": {"r²SCAN": 7.8, "HSE06": 7.6, "DD-PBE0": 7.3, "HISS": 6.9, "HSE06, relaxed": 7.5}, "range_in_decades": 0.9, "H's_rate_over_D's": 4.5}, "250 °C": {"prefactor_THz": 150.0, "log10_of_the_rate_per_second": {"r²SCAN": 9.2, "HSE06": 9.1, "DD-PBE0": 8.9, "HISS": 8.6, "HSE06, relaxed": 9.0}, "range_in_decades": 0.7, "H's_rate_over_D's": 3.0}, "400 °C": {"prefactor_THz": 80.0, "log10_of_the_rate_per_second": {"r²SCAN": 10.1, "HSE06": 10.0, "DD-PBE0": 9.8, "HISS": 9.6, "HSE06, relaxed": 9.9}, "range_in_decades": 0.5, "H's_rate_over_D's": 2.4}}}, {"hop": "the proton moves to another O", "saddles_on_the_way": 2, "H_moves_Å": [3.63], "film's_change": {"furthest_move": "O by 0.55 Å", "move_over_0.5_Å": "1 O", "bonds_broken": "1 Zn–O", "bonds_made": "1 Ga–O"}, "saddle": {"its_unstable_mode_moves_most": "H", "hydrogen": [{"nearest_O_Å": 1.134, "next_O_Å": 1.32, "between_those_O_Å": 2.37, "nearest_O's_metals": "Ga at 1.91 Å (4 O), Ga at 1.94 Å (4 O), Zn at 2.28 Å (4 O)", "Bader_charge_e": 0.63}], "atoms_within_3.5_Å_of_the_moving_H_xyz": "H 0.00 0.00 0.00; O -0.88 -0.63 -0.36; O 0.44 1.06 0.65; Ga -1.76 1.10 -0.30; Zn -1.04 -1.86 1.55; In 1.65 0.13 2.09; O 0.83 -1.85 1.94; Ga -1.56 -2.21 -1.18; In 0.53 3.18 0.36; O -1.42 2.97 -0.29; O -2.17 1.31 -2.12; O -3.05 1.14 0.97", "imaginary_wavenumber_cm⁻¹": 816}, "end": {"hydrogen_is": "a hydroxyl", "hydrogen": [{"nearest_O_Å": 0.966, "next_O_Å": 2.52, "between_those_O_Å": 2.66, "nearest_O's_metals": "Ga at 1.91 Å (4 O), Ga at 2.10 Å (5 O), Zn at 2.33 Å (4 O)", "Bader_charge_e": 0.6}]}, "end_over_the_start_eV": {"r²SCAN": 0.13, "HSE06": 0.13, "DD-PBE0": 0.16, "HISS": 0.19, "HSE06, relaxed": 0.14}, "barrier_eV": {"r²SCAN": 0.75, "HSE06": 0.71, "DD-PBE0": 0.72, "HISS": 0.74, "HSE06, relaxed": 0.7}, "barrier's_range_across_methods": {"eV": 0.05, "percent_of_their_mean": 7}, "zero-point_change_eV": -0.12, "rates": {"100 °C": {"prefactor_THz": 480.0, "log10_of_the_rate_per_second": {"r²SCAN": 4.5, "HSE06": 5.2, "DD-PBE0": 5.0, "HISS": 4.7, "HSE06, relaxed": 5.2}, "range_in_decades": 0.7, "H's_rate_over_D's": 4.4}, "250 °C": {"prefactor_THz": 150.0, "log10_of_the_rate_per_second": {"r²SCAN": 6.9, "HSE06": 7.4, "DD-PBE0": 7.3, "HISS": 7.0, "HSE06, relaxed": 7.4}, "range_in_decades": 0.5, "H's_rate_over_D's": 2.9}, "400 °C": {"prefactor_THz": 81.0, "log10_of_the_rate_per_second": {"r²SCAN": 8.3, "HSE06": 8.6, "DD-PBE0": 8.5, "HISS": 8.3, "HSE06, relaxed": 8.6}, "range_in_decades": 0.4, "H's_rate_over_D's": 2.3}}}]}, {"charge": "−1", "start": {"hydrogen_is": "H on metal", "hydrogen": [{"nearest_O_Å": 2.398, "its_metals": "Ga at 1.57 Å (3 O)", "Bader_charge_e": -0.41}]}, "search": "43 relaxations at neighbouring places, 22 NEBs and 32 saddles", "ionising": "It can give electrons to the conduction band, as it becomes a hydroxyl. In r²SCAN the lowest such way found has its top 1.67 eV over the start. That is only an upper bound, and has no rate, since the band lies well over its true edge at this k-point.", "hops": [{"hop": "from H on metal to a hydroxyl", "saddles_on_the_way": 1, "H_moves_Å": [1.39], "film's_change": {"furthest_move": "O by 0.25 Å"}, "saddle": {"its_unstable_mode_moves_most": "H", "hydrogen": [{"nearest_O_Å": 1.322, "next_O_Å": 2.81, "between_those_O_Å": 3.79, "nearest_O's_metals": "Ga at 1.87 Å (4 O), In at 2.23 Å (6 O), In at 2.28 Å (5 O)", "its_metals": "Ga at 1.80 Å (3 O)", "Bader_charge_e": 0.12}], "atoms_within_3.5_Å_of_the_moving_H_xyz": "H 0.00 0.00 0.00; O 0.78 -1.07 -0.08; Ga -1.01 1.48 -0.18; Ga -0.50 -2.36 0.35; O 0.23 2.50 -1.26; In 2.75 -0.88 0.94; O -1.13 -2.04 2.03; In 1.81 -1.45 -2.07; O 0.48 -0.27 -3.11; In 2.23 2.15 -0.64; O 2.55 1.33 1.38; O -1.59 -2.54 -1.09; O 3.01 0.14 -1.05; O -1.94 2.17 1.52; O -2.75 1.60 -0.90", "imaginary_wavenumber_cm⁻¹": 1204}, "end": {"hydrogen_is": "a hydroxyl", "hydrogen": [{"nearest_O_Å": 1.008, "next_O_Å": 2.93, "between_those_O_Å": 2.74, "nearest_O's_metals": "Ga at 1.90 Å (4 O), In at 2.30 Å (6 O), In at 2.36 Å (5 O)", "Bader_charge_e": 0.49}], "trapped_electrons": {"of_the_highest_filled_level": "Ga with 3 O has 22% (and gains 0.83 e)"}}, "end_over_the_start_eV": {"r²SCAN": 0.4, "HSE06": 0.52, "DD-PBE0": 0.66, "HISS": 0.87, "HSE06, relaxed": 0.52}, "barrier_eV": {"r²SCAN": 0.65, "HSE06": 0.78, "DD-PBE0": 0.89, "HISS": 1.06, "HSE06, relaxed": 0.79}, "barrier's_range_across_methods": {"eV": 0.41, "percent_of_their_mean": 49}, "zero-point_change_eV": -0.1, "rates": {"100 °C": {"prefactor_THz": 230.0, "log10_of_the_rate_per_second": {"HSE06": 3.8, "DD-PBE0": 2.4, "HISS": 0.1, "HSE06, relaxed": 3.7}, "range_in_decades": 3.7, "H's_rate_over_D's": 3.2}, "250 °C": {"prefactor_THz": 79.0, "log10_of_the_rate_per_second": {"HSE06": 6.4, "DD-PBE0": 5.3, "HISS": 3.7, "HSE06, relaxed": 6.3}, "range_in_decades": 2.7, "H's_rate_over_D's": 2.2}, "400 °C": {"prefactor_THz": 49.0, "log10_of_the_rate_per_second": {"HSE06": 7.9, "DD-PBE0": 7.0, "HISS": 5.8, "HSE06, relaxed": 7.8}, "range_in_decades": 2.1, "H's_rate_over_D's": 1.8}}, "notes": ["At the saddle, in r²SCAN, the highest filled level lies over the conduction edge or within 0.3 eV of it, so in a larger cell the band may take its electrons.", "At the end, in r²SCAN and HSE06, the highest filled level lies over the conduction edge or within 0.3 eV of it, so in a larger cell the band may take its electrons."]}], "notes": ["It also shifts to and from a neighbouring place, over less than 0.2 eV and with too low a barrier back to count as a hop.", "1 of the lowest hops didn't hold at the full cutoff."]}], "note_on_the_runs": "A run of rough relaxations has up to four, with the time of all and the steps of the longest.", "run_times": ["rough r²SCAN relaxations of a search, in our DFT code, 17 runs (169 atoms): 109 to 735 s each on 8 vCPUs (AMD EPYC).", "rough r²SCAN bands, with their saddles and descents, in our DFT code, 47 runs (169 atoms): 159 to 2,104 s each on 8 vCPUs (AMD EPYC).", "r²SCAN saddle search and single point, in our DFT code, 5 runs (169 atoms): 328 to 1,172 s each on 8 vCPUs (AMD EPYC).", "single points in HSE06, DD-PBE0, HISS, with the search for lower states, in our DFT code, 9 runs (169 atoms): 40 to 105 s each on one H200.", "HSE06 saddle search and single point, in our DFT code, 4 runs (169 atoms): 35 to 43 s each on one H200.", "r²SCAN relaxation and single point, in our DFT code, 5 runs (169 atoms): 258 to 577 s each on 8 vCPUs (AMD EPYC).", "HSE06 relaxation and single point, in our DFT code, 5 runs (169 atoms): 23 to 30 s each on one H200.", "the whole cell's rough r²SCAN force constants, by finite differences, in our DFT code, 7 runs (169 atoms): 177 to 205 s each on one H200.", "the whole cell's rough r²SCAN force constants, by finite differences, in our DFT code (169 atoms): 199 s on one H100.", "single points in r²SCAN, HSE06, DD-PBE0, HISS, with the search for lower states, in our DFT code, 2 runs (169 atoms): 46 to 60 s each on one H100."]}